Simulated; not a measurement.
{"formula": "YbNi", "space_group": "Pnma", "property": "magnetic moments under pressure", "method": {"name": "r²SCAN, from cells of slightly less and more volume with the shape and atoms relaxed, at 0 K", "program": "dft", "known_error": "In our tests of r²SCAN on three strongly magnetic metals, the net moment's fall with pressure was within 12% of the measured one in two of them, but three times too small in YFe₂, and in 29 crystals whose d ln m/d ln V was 1 or more, another meta-GGA found no magnetic order in half, and typically differed by a factor of two in the rest."}, "notes": ["The values leave out spin–orbit coupling.", "The remaining notes are on the crystal's structure and ground state.", "r²SCAN binds trivalent Yb too weakly, by about 0.6 eV for each Yb atom beyond its usual error, and divalent YbCl₂ by 0.4, in our tests against measurement. It also puts Yb's filled 4f levels too high, which narrows the gap of a compound of divalent Yb or closes it."], "caution": "Some of these results are doubtful; see the notes after them.", "structure": {"cell": {"a": 7.305, "b": 3.94, "c": 5.469}, "sites": [["Yb", "4c", 0.1786, 0.25, 0.1206], ["Ni", "4c", 0.0295, 0.25, 0.6087]], "relaxed_in": "r²SCAN", "starting_structure": "a calculated one from the Materials Project"}, "values": {"log_moment_slope_with_log_volume": null, "hydrostatic_bulk_modulus_GPa": 62.1}, "ground_state": {"method": "r²SCAN", "program": "dft", "energy_above_hull_meV_per_atom": 4, "magnetic_order": "antiferromagnetic", "kind_of_order_is_decided_in_this_method": false}, "notes_on_the_results": {"notes": ["With 2% less and more volume (steps of 0.02 in ln V), and the shape and atoms relaxed, in the same magnetic order, the pressure changes by +1.30 and −1.18 GPa, which is a bulk modulus of 62.1 GPa. Each 1% of volume changes a by 0.41%, b by 0.30% and c by 0.29%.", "Its elastic constants didn't settle whether the structure is mechanically stable, and these results are for it with its symmetry kept.", "The remaining notes are on the crystal's structure and ground state.", "The magnetic order is undecided, since the lowest states are too close to rank with confidence. DFT often gives a metal weak moments that the real one lacks, so this one's may not be real.", "Spin–orbit coupling takes the ground state's largest spin moment from 0.32 to 0.17 μB."]}, "run_times": {"this_property": ["r²SCAN relaxation in a fixed cell, with its SCF unconverged, 3 runs (16 atoms, 300 k-points, spin-polarised): 4.9 to 7.1 min each on 16 vCPUs (AMD EPYC), summing to 17 min.", "r²SCAN relaxation in a fixed cell, 3 runs (16 atoms, 300 k-points, spin-polarised): from 17 min (3 steps) to 22 min (5 steps) on 32 vCPUs (AMD EPYC), summing to 62 min.", "r²SCAN relaxation in a fixed cell, 4 runs (16 atoms, 300 k-points, spin-polarised): from 6.9 min (1 step) to 13 min (5 steps) on 16 vCPUs (AMD EPYC), summing to 39 min.", "Together these used 48 vCPU-hours."]}}